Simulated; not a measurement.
{"material": "amorphous SiO₂/largely crystalline HfO₂ with an oxide layer of 75% Al and 25% Sc", "family": "dipole layers between amorphous silica and largely crystalline hafnia", "design": {"dopant": "Sc", "codopant": "Al", "share": 75}, "added_cations_1e14_per_cm2": {"Al": 5.44, "Sc": 1.81}, "method": "Learned potentials made this structure. NEP89 quenched the two films, and PET-MAD relaxed them, and then, with every mass set to 25 u, melted the middle of the stack at 5000 K, held it at 3200 K for 4.5 ps, cooled it to 1400 K in 9 ps and then to 100 K, and relaxed it. r²SCAN at 500 eV (PAW, Γ point, dipole correction) then relaxed it for up to 12 steps, towards 0.12 eV/Å. Atoms tagged 0 stayed where the potentials put them, and those tagged 2 moved as one body. The undoped stacks' and crystalline oxides' values were calculated beforehand in the DFT code, with the same PAW files. A threshold shift is the vacuum step of a blank, which is the same stack with a layer of HfO₂, less this stack's.", "check_against_measurements": "This method missed its check: for six elements, differences between mean shifts were 0.32 V off, where 0.25 was allowed and predicting no change gives 0.44. That supports a large change's direction, and not its size. The other quantities are unchecked. Measured with Al alone, in other stacks: +40 mV for each 10¹⁴/cm² (Suarez-Segovia et al., IEEE Electron Device Letters), and +0.12 V for 0.56 nm of its oxide (Zheng et al., IEEE Transactions on Electron Devices, 2022). Measured with Sc alone, in other stacks: −0.05 V for a whole film of its oxide, with fixed charge taken out (Adachi et al., ECS Transactions 11(4), 157, 2007).", "limits": "There is no silicon channel, gate metal or fixed charge, and the layer was put at the interface by hand. The potentials have no explicit long-range electrostatics. PET-MAD's energies favour large dipoles more than r²SCAN's do, so it probably exaggerates differences between layers. The slab's free faces can set its gap. The melt's height is fixed by an assumed volume for each oxide, which the added thickness mostly repeats.", "note": "This is one small glass. Its step scatters from glass to glass by 0.6 to 1.2 V, depending on the layer, so only the mean of many is a prediction. A state's shares are as the DFT code divides it among the atoms, and another division would give other shares.", "zero_of_the_shifts": "The blank only adds HfO₂ to HfO₂, which should shift nothing, yet its vacuum step lies 0.26 ± 0.05 V from that of the stack with no layer, for an unknown cause. So the zero of these shifts is unsure by about that much, and those from the blank were mostly more negative than the measured ones.", "threshold_shift_of_all_cells_V": {"mean": 0.098, "standard_error": 0.076, "cells": 128, "mean_from_the_stack_with_no_layer": 0.363}, "r2SCAN": {"vacuum_step_hafnia_less_silica_eV": -1.855, "slab_gap_eV": 4.142, "highest_filled_state_shares": {"O": 0.95, "Si": 0.02, "Hf": 0.02, "Al": 0.01, "Sc": 0.0}, "lowest_empty_state_shares": {"O": 0.39, "Si": 0.0, "Hf": 0.61, "Al": 0.0, "Sc": 0.0}, "threshold_shift_V": 1.088, "largest_force_left_eV_per_angstrom": 0.117, "dopants": {"Al": {"effective_coordination_number": 4.2, "oxygen_bond_angstrom": 1.797, "share_of_its_oxygens_on_Si": 0.54, "share_of_its_oxygens_on_Hf": 0.67}, "Sc": {"effective_coordination_number": 4.99, "oxygen_bond_angstrom": 2.099, "share_of_its_oxygens_on_Si": 0.44, "share_of_its_oxygens_on_Hf": 0.56}}, "Si_O_Si_bridges": 38, "oxygens_on_one_Si": 20, "O_O_bonds": 0}, "structure_from_the_learned_potentials": {"cell_angstrom": [10.5, 10.5, 28.0], "elements": "O Si Si O O Si Si O O Si O O O O O O Si Si O O O O O Si O O O O O Si O O Si Si Si O O O O O Si O Si O O Si O Si O O O O O O Si Si Si O Si O Si O O O O O Si Si Si O O O O O Hf O O O O O Hf O Hf O Hf O O O O Hf O O O O O Hf O Hf Hf O Hf O O Hf Hf O O O O Hf O O Hf O O Hf Hf O Hf Hf O Hf Hf O O O Hf O O O O Hf O Hf O O Hf Hf O O O O O O O O Al O O O O Al O Sc Al Al O Sc Al O Al O O O", "tags": "10001001011011011111001100001111101001110010110010011001110010110010011122221221212122121122222112222121121211221221121211111121211221122211111111111111111111111111", "positions_angstrom": [[1.661, 2.942, 10.748], [0.858, 0.258, 6.393], [0.683, 7.931, 6.045], [0.767, 7.976, 7.675], [5.307, 2.665, 11.69], [5.648, 7.048, 6.299], [1.409, 3.101, 6.458], [2.802, 6.447, 13.691], [6.904, 7.275, 5.247], [1.872, 10.112, 15.984], [1.052, 7.607, 12.46], [8.52, 2.298, 7.92], [7.46, 6.713, 15.363], [4.969, 0.164, 11.141], [2.857, 6.079, 7.765], [9.082, 5.14, 16.466], [1.995, 6.288, 12.249], [4.995, 1.617, 10.472], [9.704, 7.197, 10.782], [1.508, 8.67, 10.168], [10.346, 3.455, 6.2], [1.143, 9.414, 5.511], [1.11, 4.956, 12.34], [0.27, 8.337, 11.235], [4.306, 6.373, 5.643], [8.108, 4.556, 6.699], [7.948, 8.412, 7.332], [8.141, 2.042, 5.447], [7.585, 10.018, 11.342], [7.574, 2.496, 9.197], [8.933, 4.553, 11.142], [2.535, 6.286, 10.696], [5.619, 6.73, 11.238], [8.178, 8.204, 5.711], [6.135, 9.577, 10.879], [1.36, 10.481, 7.916], [1.685, 6.778, 5.517], [3.64, 1.767, 9.602], [6.282, 9.286, 9.291], [1.398, 9.059, 14.889], [8.206, 0.493, 6.001], [6.148, 6.028, 7.448], [6.244, 2.633, 13.033], [6.993, 0.261, 7.096], [10.434, 2.602, 12.63], [8.914, 6.717, 16.16], [1.627, 2.932, 8.045], [8.802, 3.104, 6.524], [9.934, 9.706, 9.416], [5.395, 8.51, 7.029], [6.852, 3.969, 8.95], [8.683, 1.912, 10.359], [4.86, 6.462, 9.793], [9.749, 0.4, 6.515], [2.838, 5.842, 6.171], [2.553, 2.958, 9.408], [8.626, 6.003, 10.51], [7.189, 6.451, 11.064], [6.639, 9.308, 7.764], [1.596, 1.596, 5.825], [1.323, 3.344, 12.3], [2.412, 4.269, 5.885], [5.53, 8.299, 11.625], [6.264, 1.606, 9.447], [9.667, 7.594, 5.521], [8.064, 9.692, 5.006], [3.414, 5.854, 9.362], [0.899, 9.18, 8.766], [7.376, 5.182, 8.016], [8.499, 5.952, 8.881], [5.008, 5.988, 12.499], [3.508, 4.251, 9.375], [4.593, 6.608, 21.183], [4.263, 8.358, 22.994], [3.115, 10.108, 22.568], [7.072, 4.858, 22.947], [0.678, 1.262, 19.237], [9.516, 8.361, 22.991], [7.115, 10.112, 20.988], [9.896, 7.492, 15.141], [0.451, 1.358, 21.461], [0.684, 8.367, 19.435], [5.708, 4.858, 21.469], [9.046, 9.931, 18.447], [3.118, 3.108, 22.565], [1.82, 4.864, 22.944], [3.138, 4.866, 18.947], [7.121, 6.602, 20.986], [8.244, 2.93, 15.351], [7.047, 10.155, 18.571], [4.591, 3.108, 21.175], [4.589, 10.111, 21.183], [9.842, 6.612, 21.178], [1.818, 1.358, 22.934], [9.516, 4.864, 22.994], [2.226, 10.2, 18.949], [3.269, 8.31, 18.955], [8.371, 6.609, 22.571], [5.706, 1.361, 21.472], [9.514, 1.354, 22.989], [8.369, 3.11, 22.576], [7.638, 0.972, 17.051], [1.865, 3.112, 20.981], [2.077, 3.022, 18.761], [4.504, 4.871, 17.371], [7.121, 3.109, 20.99], [1.201, 4.964, 15.414], [9.841, 3.112, 21.186], [3.22, 3.328, 16.928], [9.81, 1.13, 17.399], [9.835, 10.109, 21.173], [7.074, 8.358, 22.94], [7.062, 4.506, 15.379], [1.865, 10.106, 20.981], [1.87, 6.608, 20.981], [7.086, 3.156, 18.852], [7.125, 6.504, 18.931], [4.26, 1.363, 22.993], [4.518, 8.182, 17.288], [3.118, 6.608, 22.569], [0.601, 4.826, 19.158], [7.627, 1.098, 15.021], [1.982, 6.609, 18.805], [3.217, 9.742, 16.83], [8.37, 4.974, 18.917], [0.575, 2.98, 17.209], [0.456, 4.863, 21.467], [4.951, 5.092, 15.343], [1.822, 8.36, 22.938], [6.588, 4.14, 13.517], [9.658, 0.465, 15.409], [8.369, 10.108, 22.57], [7.072, 1.363, 22.949], [1.914, 3.154, 15.422], [6.121, 8.413, 19.275], [4.262, 4.854, 22.988], [0.455, 8.362, 21.463], [5.704, 8.36, 21.469], [1.798, 1.142, 15.625], [6.203, 1.354, 19.302], [5.851, 4.834, 19.355], [0.796, 9.945, 17.325], [5.82, 1.688, 14.29], [3.185, 6.594, 16.947], [7.756, 9.469, 14.471], [6.243, 9.237, 16.833], [9.08, 0.037, 10.697], [8.632, 7.503, 17.616], [3.212, 1.366, 18.932], [6.233, 3.714, 17.098], [0.679, 7.148, 17.328], [9.803, 4.276, 17.982], [2.374, 3.0, 13.479], [9.87, 9.359, 14.182], [10.162, 8.526, 18.021], [4.518, 6.324, 14.127], [5.757, 6.543, 17.496], [1.476, 6.837, 15.415], [6.633, 8.375, 15.258], [4.97, 7.823, 15.053], [8.954, 2.966, 11.846], [8.961, 2.693, 18.401], [10.102, 9.655, 12.021], [7.765, 2.03, 12.784]]}, "structure_after_r2SCAN": {"cell_angstrom": [10.5, 10.5, 28.0], "elements": "O Si Si O O Si Si O O Si O O O O O O Si Si O O O O O Si O O O O O Si O O Si Si Si O O O O O Si O Si O O Si O Si O O O O O O Si Si Si O Si O Si O O O O O Si Si Si O O O O O Hf O O O O O Hf O Hf O Hf O O O O Hf O O O O O Hf O Hf Hf O Hf O O Hf Hf O O O O Hf O O Hf O O Hf Hf O Hf Hf O Hf Hf O O O Hf O O O O Hf O Hf O O Hf Hf O O O O O O O O Al O O O O Al O Sc Al Al O Sc Al O Al O O O", "tags": "10001001011011011111001100001111101001110010110010011001110010110010011122221221212122121122222112222121121211221221121211111121211221122211111111111111111111111111", "positions_angstrom": [[1.589, 2.773, 10.669], [0.858, 0.258, 6.393], [0.683, 7.931, 6.045], [0.767, 7.976, 7.675], [5.216, 2.777, 11.507], [5.648, 7.048, 6.299], [1.409, 3.101, 6.458], [2.64, 6.386, 13.541], [6.904, 7.275, 5.247], [1.59, 10.191, 15.72], [0.906, 7.556, 12.392], [8.52, 2.298, 7.92], [7.182, 6.788, 15.122], [4.973, 0.221, 11.132], [2.857, 6.079, 7.765], [8.809, 5.213, 16.198], [1.862, 6.263, 12.098], [4.981, 1.631, 10.373], [9.608, 7.253, 10.729], [1.487, 8.713, 10.184], [10.346, 3.455, 6.2], [1.143, 9.414, 5.511], [1.002, 4.917, 12.067], [0.194, 8.372, 11.176], [4.306, 6.373, 5.643], [8.108, 4.556, 6.699], [7.948, 8.412, 7.332], [8.141, 2.042, 5.447], [7.578, 10.041, 11.308], [7.567, 2.5, 9.179], [8.859, 4.581, 11.136], [2.454, 6.362, 10.586], [5.559, 6.772, 11.154], [8.178, 8.204, 5.711], [6.118, 9.61, 10.865], [1.36, 10.481, 7.916], [1.685, 6.778, 5.517], [3.65, 1.754, 9.478], [6.255, 9.296, 9.284], [1.112, 9.132, 14.636], [8.206, 0.493, 6.001], [6.148, 6.028, 7.448], [6.116, 2.782, 12.858], [6.993, 0.261, 7.096], [10.354, 2.624, 12.61], [8.639, 6.789, 15.893], [1.627, 2.932, 8.045], [8.802, 3.104, 6.524], [9.91, 9.691, 9.379], [5.395, 8.51, 7.029], [6.852, 3.969, 8.95], [8.674, 1.921, 10.342], [4.809, 6.509, 9.718], [9.749, 0.4, 6.515], [2.838, 5.842, 6.171], [2.542, 2.929, 9.382], [8.571, 6.025, 10.487], [7.124, 6.479, 11.001], [6.639, 9.308, 7.764], [1.596, 1.596, 5.825], [1.245, 3.316, 12.161], [2.412, 4.269, 5.885], [5.5, 8.331, 11.599], [6.274, 1.583, 9.39], [9.667, 7.594, 5.521], [8.064, 9.692, 5.006], [3.377, 5.857, 9.332], [0.899, 9.18, 8.766], [7.376, 5.182, 8.016], [8.502, 5.947, 8.862], [4.882, 6.008, 12.358], [3.446, 4.256, 9.448], [4.307, 6.668, 20.888], [3.977, 8.418, 22.699], [2.828, 10.168, 22.273], [6.786, 4.918, 22.652], [0.391, 1.317, 18.95], [9.23, 8.421, 22.696], [6.828, 10.172, 20.693], [9.611, 7.557, 14.87], [0.165, 1.418, 21.166], [0.395, 8.43, 19.145], [5.421, 4.917, 21.174], [8.77, 9.983, 18.174], [2.831, 3.168, 22.27], [1.534, 4.924, 22.649], [2.844, 4.928, 18.675], [6.834, 6.662, 20.691], [8.062, 2.949, 15.235], [6.775, 10.211, 18.325], [4.304, 3.168, 20.88], [4.303, 10.171, 20.888], [9.556, 6.672, 20.883], [1.532, 1.418, 22.639], [9.229, 4.924, 22.699], [1.942, 10.256, 18.661], [2.975, 8.367, 18.671], [8.084, 6.668, 22.276], [5.419, 1.42, 21.178], [9.227, 1.414, 22.694], [8.083, 3.169, 22.281], [7.345, 1.058, 16.856], [1.579, 3.172, 20.686], [1.794, 3.086, 18.487], [4.25, 4.91, 17.113], [6.835, 3.169, 20.695], [0.854, 5.024, 15.107], [9.555, 3.172, 20.891], [2.925, 3.4, 16.662], [9.533, 1.222, 17.143], [9.549, 10.168, 20.878], [6.788, 8.418, 22.645], [6.883, 4.531, 15.186], [1.579, 10.165, 20.686], [1.583, 6.668, 20.686], [6.812, 3.185, 18.574], [6.833, 6.564, 18.643], [3.974, 1.423, 22.698], [4.224, 8.245, 17.002], [2.831, 6.667, 22.274], [0.3, 4.901, 18.889], [7.339, 1.148, 14.832], [1.698, 6.67, 18.504], [2.943, 9.823, 16.548], [8.067, 5.031, 18.615], [0.278, 3.074, 16.958], [0.17, 4.922, 21.172], [4.767, 5.104, 15.113], [1.536, 8.42, 22.643], [6.584, 4.272, 13.273], [9.368, 0.533, 15.176], [8.082, 10.168, 22.275], [6.785, 1.422, 22.654], [1.623, 3.232, 15.18], [5.835, 8.465, 19.006], [3.976, 4.914, 22.693], [0.169, 8.422, 21.168], [5.417, 8.42, 21.174], [1.472, 1.225, 15.393], [5.894, 1.403, 19.039], [5.562, 4.884, 19.065], [0.51, 10.001, 17.047], [5.594, 1.933, 14.141], [2.901, 6.638, 16.658], [7.464, 9.55, 14.271], [5.958, 9.309, 16.584], [9.056, 0.066, 10.625], [8.357, 7.571, 17.346], [2.914, 1.432, 18.649], [5.955, 3.731, 16.847], [0.396, 7.212, 17.037], [9.51, 4.337, 17.724], [2.327, 3.067, 13.324], [9.59, 9.429, 13.991], [9.885, 8.595, 17.729], [4.338, 6.349, 13.951], [5.459, 6.604, 17.23], [1.204, 6.888, 15.112], [6.358, 8.438, 15.028], [4.702, 7.882, 14.83], [8.87, 2.996, 11.829], [8.699, 2.753, 18.188], [10.061, 9.709, 11.943], [7.605, 2.063, 12.677]]}, "run_times": ["melt and quench of 2 cells with the learned potential PET-MAD, 64 runs (164 atoms): 2,439 to 7,395 s each on 4 vCPUs (AMD EPYC, Intel Xeon).", "r²SCAN relaxation, 128 runs (164 atoms): 96 to 941 s each on 16 vCPUs (AMD EPYC, Intel Xeon).", "HSE06 single point, 4 runs (164 atoms): 360 to 808 s each on 16 vCPUs (AMD EPYC, Intel Xeon)."]}